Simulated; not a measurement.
{"formula": "LiNbO3", "space_group": "R-3", "property": "point defect", "of": {"defect": "Ti on Nb's site"}, "method": {"name": "HSE06 supercell at one k-point, with the atoms held where r²SCAN left them after a search in PBEsol, and corrected for its size", "program": "VASP 6.6.1, with our DFT code for the band gap and the permittivities, and pydefect 0.10.1 for the correction", "known_error": "Only two deep acceptors' levels were checked, which were 0.06 and 0.13 eV deeper than measured."}, "notes": ["Charges from +3 to −1 were calculated, in a supercell of 80 atoms whose images lie 10.4 Å apart. There, at one mean-value k-point, away from Γ, VASP relaxed 14 defect structures with PBEsol, and then, with r²SCAN, the best at each charge that the defect held. A relaxation stops, often at its first step in the second functional, once it is predicted to gain under 4 meV more in the first or 8 meV in the second, and that gain is counted. One that runs out of steps may have up to 50 meV left. The size correction (after Kumagai and Oba) uses a static permittivity of 11 to 27 by axis.", "VASP then ran HSE06 on five of the defect's structures and on the perfect cell, with the atoms held. Those are the states that were stable in r²SCAN or might become so, with any other spin that lay lowest in PBEsol but that neither of the two could hold, and the hybrid hasn't tested any other charge. The valence-band top is the perfect cell's highest level, moved by r²SCAN's step from its k-point to the true top, and the gap of 5.5 eV is HSE06's by our DFT code.", "Where Ti has a partly filled d or f shell, its levels are less sure, since its structures and spins come from semilocal functionals, and a hybrid too can misplace such a shell.", "This Ti has no valence electron left to give once the defect's charge is −1, so at +1 the further holes are on the host's atoms. Only the nearest neighbours are listed, so longer bonds may be left out.", "The remaining notes are on the crystal's structure and ground state.", "A real form can lie above another if it is made at high pressure or temperature. DFT can also misrank two forms, as r²SCAN puts rutile above anatase, and hcp Co above bcc.", "In a wide-gap oxide of Ti, V, Nb, Ta, Mo or W, the gap in r²SCAN is typically 0 to 15% below the measured edge of absorption, by our tests."], "caution": "Some of these results are doubtful; see the notes after them.", "values": {"host_band_gap_eV": 5.5, "stable_charges": [2, 1, -1], "transition_levels": [{"charges": "+2/+1", "above_valence_band_eV": 0.91, "below_conduction_band_eV": 4.58}, {"charges": "+1/-1", "above_valence_band_eV": 1.33, "below_conduction_band_eV": 4.16}]}, "structure": {"cell": {"a": 5.209, "c": 14.218}, "sites": [["Li", "6c", 0, 0, 0.1432], ["Nb", "6c", 0, 0, 0.3562], ["O", "18f", 0.0289, 0.3173, 0.2556]], "relaxed_in": "r²SCAN", "starting_structure": "a measured one from the Crystallography Open Database"}, "ground_state": {"method": "r²SCAN", "program": "our DFT code", "energy_above_hull_meV_per_atom": 31, "magnetic_order": "none"}, "notes_on_the_results": {"notes": ["As the Fermi level rises through the gap, the defect's charge goes from +2 to +1, then −1. (+2/+1) lies 0.91 eV above the valence-band top and 4.58 eV below the conduction-band bottom. (+1/−1) lies 1.33 eV above the valence-band top and 4.16 eV below the conduction-band bottom. It takes more than one electron at once (negative U), and there the charge 0 lies 0.20 eV higher.", "Counting from the valence-band top, the study from r²SCAN's energies, in the same gap, has (+2/+1) at 0.89 eV; (+1/0) at 1.15 eV; (0/−1) at 1.16 eV.", "At a charge of −1, it has 6 O at 1.86 to 2.13 Å, where Nb had 6 O at 1.88 to 2.13 Å. At a charge of +1, it has 6 O at 1.79 to 2.11 Å, where Nb had 6 O at 1.88 to 2.13 Å, and lies 0.4 Å off the site, and two O have formed a bond of 1.56 Å. At a charge of +2, with one unpaired electron and 90% of the atoms' spin on two O, it has 6 O at 1.76 to 2.16 Å, where Nb had 6 O at 1.88 to 2.13 Å, and lies 0.5 Å off the site, and two O have formed a bond of 1.37 Å.", "At a charge of +2, HSE06 leaves a force of 1.0 eV/Å, net of any in the perfect cell, on an atom, so that state might gain up to some tenths of an eV by relaxing.", "In the study in r²SCAN, the last hole at a charge of +2 is bound hardly more deeply, if at all, than one that traps itself in the perfect crystal, which gains 0.77 eV with its self-interaction avoided. So it may belong or pass to the host, and that charge may not be stable. In such a compound of Nb, HSE06's gap may be too wide as well as too narrow, and the levels' depths err with it.", "The remaining notes are on the crystal's structure and ground state.", "The crystal lies 31 meV per atom above another structure of this formula, a measured one (COD 2101175) in space group R3c."]}, "run_times": {"this_property": ["Our DFT code, r²SCAN single point (10 atoms, 98 k-points): 4 s on 4 vCPUs (AMD EPYC).", "Our DFT code, HSE06 single point with band energies (10 atoms, 4×4×4 k-mesh, bands at 3 k-points): 20 s on 16 vCPUs (AMD EPYC).", "Our DFT code, r²SCAN single point with band energies (10 atoms, 196 k-points, bands at 4 k-points): 6 s on 4 vCPUs (AMD EPYC).", "Our DFT code, r²SCAN DFPT Γ-point phonons, permittivity and Born charges with their ground state (10 atoms, 98 k-points, further k-points of its own for the field's response): 13 s on 16 vCPUs (AMD EPYC).", "pydefect, finite-size charge corrections, 19 runs: 2 to 4 s each on 4 vCPUs, summing to 46 s.", "Its runs, timed or not, include those on the perfect crystal, and the semilocal search for the defect's structures."]}}